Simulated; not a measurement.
{"material": "amorphous Mg₁O₀.₇₃N₀.₁₈ on monolayer WSe₂", "family": "amorphous insulators on monolayer channels", "design": {"channel": "WSe2", "host": "Mg", "guest": null, "share": 0.3, "nitrogen": 0.2}, "what": "one periodic stack of amorphous Mg₁O₀.₇₃N₀.₁₈ and monolayer WSe₂, with two interfaces", "formula": "Mg84W12H8N16O64Se24", "method": "A stack is periodic, with one perfect trigonal prismatic sheet of 12 formula units between the two faces of a film of the insulator. The film was melted and quenched alone by the learned potential PET-MAD, with every mass set to 25 u, and four hydrogens on each face, which extra anions balance (two H₂O in an oxide). Restraints kept it within 21 Å, the anions apart, and each hydrogen on an anion near its face. That potential, with D3's dispersion, laid the sheet on the film and set the stack's height. Then r²SCAN+rVV10 relaxed its atoms for up to about eight steps at Γ, and r²SCAN at one other k-point lined up the sheet and the film's middle by the potentials at their atoms. The insulator's edges are medians over 6 cells of the glass alone, which PET-MAD quenched and r²SCAN relaxed. They are from PBE0 with 1/ε∞ of exact exchange, in one snapshot of PET-MAD's zero-point and 300 K vibrations. The sheet is cut from the 2H crystal, as r²SCAN+rVV10 relaxes that. Its edges are the free sheet's in HSE06, each moved as spin–orbit coupling moves r²SCAN's. The code is our DFT code, but for the crystal, the spin–orbit shifts and the glass's ε∞, which are VASP's.", "check_against_measurements": {"summary": "This method failed its check, against 20 barriers for holes by photoemission on MoS₂ and WS₂ of one or more layers. A change of insulator was 1.31 eV off (root mean square), where 0.5 was allowed and predicting no change gives 1.28. The values were 1.0 eV off, and the worst, one each of TiO₂ and ZnO, 2.5 eV. Three changes of channel on silica were 0.95 eV off, against 0.57. Six conduction edges by internal photoemission were from 0.4 eV too low to 1.4 eV too high. These figures are from before hydrogen was tethered to the anions in the melt. The channel's gap, which the barrier for electrons subtracts, is unchecked, as are the density, the permittivity and the bonds.", "properties": {}}, "caveats": ["The barriers rest on the dipoles of the film's faces, which the potential and the assumed amount of hydrogen set, and the standard errors leave that out. The potential feels no long-range field, and nothing keeps a film unpolarised. So a stack's barriers are for the film's middle, between faces whose own can differ by 2 eV. An insulator that is grown on a sheet may meet it quite differently, and its screening of the sheet's gap isn't included.", "A stack has a gap if r²SCAN gives it over 0.3 eV at its one k-point. The others are averaged in, and the mean is unsound if they are the majority.", "By our own rule, a cell is partly crystallised if its cations' strongest Bragg peak is over half a perfect crystal's. Glassy ones have 0.15 to 0.4 of it, and some lie between.", "The hybrid's gaps of these glasses can miss those of real films by about 2 eV either way. Silica's is 9.9 eV against a measured 8.9 (Afanas'ev and Stesmans, 2000).", "The quick quench leaves defects in some films, such as molecules of water, or silicon with under four anions."], "this_stack": {"electron_barrier_ev": 2.077, "hole_barrier_ev": -0.022, "r2scan_gap_at_one_k_point_ev": 0.175}, "mean_of_all_stacks": {"electron_barrier_ev": 1.751, "hole_barrier_ev": 0.305, "percent_with_a_gap": 93.75}, "partly_crystallised": false, "strongest_bragg_peak_of_the_cations": 0.197, "closest_pair_across_without_hydrogen": {"atoms": "Se–O", "angstrom": 3.02}, "hydrogens_on_no_anion": 0, "quench_ps": 15.9, "structure_from_learned_potential": {"lattice_angstrom": [[11.424, 0.0, 0.0], [-5.712, 9.894, 0.0], [0.0, 0.0, 26.532]], "sites_fractional": [["W", 0.124, 0.6461, 0.0576], ["Se", 0.7901, 0.314, 0.9961], ["Se", 0.7897, 0.3119, 0.1206], ["W", 0.2918, 0.9789, 0.0575], ["Se", 0.9579, 0.6452, 0.9953], ["Se", 0.9581, 0.647, 0.1209], ["W", 0.1243, 0.1454, 0.0572], ["Se", 0.7915, 0.8118, 0.9939], ["Se", 0.7902, 0.8118, 0.1199], ["W", 0.2904, 0.4787, 0.0571], ["Se", 0.9572, 0.1458, 0.9947], ["Se", 0.9541, 0.1427, 0.1189], ["W", 0.4572, 0.8114, 0.0568], ["Se", 0.1229, 0.4786, 0.9947], ["Se", 0.1232, 0.4791, 0.1195], ["W", 0.4532, 0.3071, 0.0572], ["Se", 0.1249, 0.9789, 0.9948], ["Se", 0.1245, 0.9788, 0.1198], ["W", 0.6241, 0.6478, 0.0569], ["Se", 0.29, 0.3114, 0.994], ["Se", 0.2897, 0.3123, 0.1199], ["W", 0.7892, 0.977, 0.0566], ["Se", 0.4571, 0.6449, 0.994], ["Se", 0.4568, 0.6447, 0.1194], ["W", 0.6219, 0.1452, 0.0576], ["Se", 0.2903, 0.8117, 0.9943], ["Se", 0.2918, 0.8116, 0.1202], ["W", 0.7924, 0.4801, 0.0583], ["Se", 0.4565, 0.144, 0.9941], ["Se", 0.4563, 0.1444, 0.121], ["W", 0.9574, 0.8122, 0.0574], ["Se", 0.6218, 0.4771, 0.9965], ["Se", 0.6209, 0.477, 0.1178], ["W", 0.9564, 0.3124, 0.0576], ["Se", 0.6236, 0.9795, 0.9942], ["Se", 0.6234, 0.9782, 0.1191], ["Mg", 0.749, 0.5507, 0.4981], ["O", 0.4812, 0.3692, 0.7098], ["Mg", 0.339, 0.1825, 0.7282], ["O", 0.0179, 0.5813, 0.2608], ["N", 0.3856, 0.9616, 0.4159], ["O", 0.5546, 0.5165, 0.5077], ["O", 0.6154, 0.7683, 0.815], ["Mg", 0.3467, 0.0677, 0.5555], ["O", 0.7083, 0.1179, 0.4689], ["Mg", 0.4954, 0.6519, 0.4893], ["Mg", 0.0195, 0.6076, 0.6439], ["Mg", 0.3756, 0.772, 0.541], ["O", 0.3641, 0.3262, 0.2903], ["Mg", 0.816, 0.2872, 0.6541], ["O", 0.7731, 0.3968, 0.5111], ["O", 0.0775, 0.7004, 0.4672], ["O", 0.5083, 0.9645, 0.6652], ["Mg", 0.314, 0.5389, 0.4174], ["O", 0.1747, 0.0787, 0.3453], ["O", 0.6861, 0.887, 0.6322], ["O", 0.7635, 0.5268, 0.8912], ["O", 0.2392, 0.1908, 0.5299], ["O", 0.5399, 0.4857, 0.8179], ["Mg", 0.6022, 0.3723, 0.8592], ["Mg", 0.7999, 0.6376, 0.6036], ["Mg", 0.1356, 0.5075, 0.7157], ["O", 0.1249, 0.4293, 0.3104], ["O", 0.6926, 0.2436, 0.3824], ["Mg", 0.9485, 0.3171, 0.3413], ["Mg", 0.5587, 0.4759, 0.2855], ["O", 0.2607, 0.1831, 0.7936], ["Mg", 0.1034, 0.9358, 0.6447], ["Mg", 0.0582, 0.752, 0.5426], ["Mg", 0.9778, 0.6019, 0.4042], ["Mg", 0.6767, 0.4078, 0.3751], ["Mg", 0.9474, 0.7855, 0.4574], ["Mg", 0.0144, 0.052, 0.3958], ["O", 0.6888, 0.5835, 0.2281], ["O", 0.6156, 0.9329, 0.3528], ["Mg", 0.9017, 0.4669, 0.8978], ["Mg", 0.3951, 0.737, 0.2365], ["O", 0.333, 0.709, 0.8101], ["O", 0.1583, 0.9354, 0.5709], ["N", 0.8685, 0.7347, 0.5304], ["N", 0.8238, 0.6102, 0.7719], ["Mg", 0.5509, 0.4869, 0.4352], ["N", 0.7648, 0.1796, 0.5869], ["Mg", 0.2285, 0.7686, 0.8477], ["O", 0.0772, 0.2906, 0.2225], ["Mg", 0.2639, 0.2004, 0.6137], ["Mg", 0.2742, 0.1992, 0.4571], ["Mg", 0.7867, 0.9334, 0.7906], ["N", 0.9803, 0.103, 0.7814], ["Mg", 0.9694, 0.0285, 0.7105], ["O", 0.0729, 0.9239, 0.7272], ["Mg", 0.151, 0.5137, 0.8241], ["Mg", 0.0905, 0.2871, 0.6576], ["O", 0.0514, 0.0936, 0.6413], ["O", 0.8725, 0.1551, 0.6846], ["O", 0.4472, 0.9693, 0.5441], ["O", 0.4584, 0.6577, 0.712], ["Mg", 0.2489, 0.3963, 0.268], ["O", 0.9732, 0.4282, 0.406], ["O", 0.839, 0.2688, 0.8855], ["Mg", 0.9013, 0.7527, 0.7183], ["O", 0.8747, 0.9054, 0.3586], ["Mg", 0.097, 0.4806, 0.2367], ["Mg", 0.5929, 0.9852, 0.5958], ["N", 0.0151, 0.3424, 0.5087], ["O", 0.3015, 0.7939, 0.2815], ["O", 0.2651, 0.4336, 0.8237], ["O", 0.1632, 0.9662, 0.2543], ["Mg", 0.3052, 0.2837, 0.3623], ["Mg", 0.0661, 0.0083, 0.5265], ["N", 0.3077, 0.6413, 0.4819], ["Mg", 0.8645, 0.0598, 0.6153], ["Mg", 0.4721, 0.4248, 0.5718], ["O", 0.1224, 0.7464, 0.3619], ["Mg", 0.6265, 0.4342, 0.7618], ["O", 0.5894, 0.8108, 0.23], ["O", 0.9093, 0.745, 0.2907], ["Mg", 0.3602, 0.0857, 0.8274], ["Mg", 0.7074, 0.6626, 0.8209], ["Mg", 0.8846, 0.2015, 0.7602], ["O", 0.5834, 0.8019, 0.535], ["Mg", 0.7719, 0.8414, 0.5378], ["N", 0.4611, 0.3033, 0.4058], ["Mg", 0.425, 0.9079, 0.3385], ["Mg", 0.519, 0.8716, 0.8098], ["O", 0.0054, 0.4047, 0.7687], ["Mg", 0.7943, 0.7111, 0.3546], ["O", 0.4799, 0.9935, 0.8593], ["Mg", 0.3595, 0.3372, 0.8417], ["Mg", 0.7169, 0.0849, 0.3992], ["Mg", 0.6624, 0.2217, 0.3042], ["Mg", 0.6851, 0.1562, 0.8402], ["Mg", 0.109, 0.7732, 0.2837], ["Mg", 0.3933, 0.4701, 0.6792], ["Mg", 0.4717, 0.1144, 0.6562], ["Mg", 0.8962, 0.1408, 0.2348], ["O", 0.7969, 0.8566, 0.7222], ["N", 0.2697, 0.3885, 0.6054], ["N", 0.4796, 0.249, 0.5929], ["Mg", 0.7321, 0.7681, 0.2557], ["Mg", 0.3812, 0.7685, 0.6775], ["Mg", 0.8398, 0.5628, 0.2637], ["O", 0.2869, 0.0814, 0.6636], ["Mg", 0.5949, 0.1581, 0.7509], ["N", 0.603, 0.5771, 0.629], ["Mg", 0.6568, 0.2771, 0.5658], ["Mg", 0.8016, 0.3198, 0.4509], ["N", 0.6805, 0.3096, 0.8043], ["Mg", 0.1935, 0.6254, 0.3244], ["O", 0.8931, 0.8372, 0.8409], ["Mg", 0.164, 0.3114, 0.5389], ["N", 0.0438, 0.5965, 0.8522], ["Mg", 0.5132, 0.0065, 0.4757], ["O", 0.3423, 0.6854, 0.3702], ["Mg", 0.1089, 0.5521, 0.4966], ["Mg", 0.4838, 0.1477, 0.3872], ["O", 0.1889, 0.7043, 0.699], ["O", 0.9571, 0.7401, 0.6478], ["O", 0.5117, 0.6229, 0.419], ["O", 0.3971, 0.0541, 0.7549], ["Mg", 0.5373, 0.7332, 0.3611], ["O", 0.8148, 0.19, 0.289], ["O", 0.2184, 0.3306, 0.4186], ["O", 0.3708, 0.7034, 0.6081], ["O", 0.0842, 0.6026, 0.5691], ["O", 0.6899, 0.4112, 0.3014], ["Mg", 0.2726, 0.7582, 0.428], ["Mg", 0.4342, 0.6033, 0.793], ["Mg", 0.8431, 0.1529, 0.5221], ["Mg", 0.1569, 0.2811, 0.7775], ["N", 0.7872, 0.5876, 0.4156], ["O", 0.8695, 0.973, 0.2592], ["O", 0.2107, 0.3817, 0.7135], ["O", 0.1745, 0.8923, 0.8193], ["Mg", 0.7956, 0.0043, 0.3228], ["Mg", 0.6814, 0.9899, 0.6979], ["Mg", 0.9143, 0.4068, 0.5636], ["O", 0.6476, 0.2562, 0.6875], ["O", 0.6225, 0.6573, 0.3162], ["N", 0.0928, 0.9895, 0.4502], ["O", 0.2899, 0.5508, 0.2278], ["Mg", 0.9778, 0.7218, 0.8263], ["Mg", 0.0853, 0.0067, 0.7974], ["O", 0.9061, 0.0294, 0.5437], ["O", 0.917, 0.1591, 0.386], ["Mg", 0.8772, 0.4653, 0.7898], ["Mg", 0.61, 0.3932, 0.6528], ["Mg", 0.0404, 0.3084, 0.435], ["Mg", 0.3169, 0.1224, 0.2904], ["O", 0.0365, 0.4353, 0.6492], ["O", 0.4664, 0.099, 0.3131], ["Mg", 0.0024, 0.9445, 0.2983], ["Mg", 0.2225, 0.8834, 0.7401], ["Mg", 0.6445, 0.7221, 0.6866], ["O", 0.8066, 0.4583, 0.6164], ["Mg", 0.5436, 0.7079, 0.6006], ["Mg", 0.2046, 0.5315, 0.6019], ["O", 0.4254, 0.2335, 0.8774], ["N", 0.6804, 0.0431, 0.7758], ["Mg", 0.1928, 0.9388, 0.397], ["H", 0.6608, 0.5561, 0.1938], ["H", 0.1537, 0.9599, 0.2182], ["H", 0.6279, 0.8792, 0.2043], ["H", 0.1131, 0.2883, 0.1898], ["H", 0.8985, 0.8739, 0.874], ["H", 0.7449, 0.5584, 0.9221], ["H", 0.4742, 0.9915, 0.8955], ["H", 0.8841, 0.231, 0.9043]]}, "structure_after_r2scan": {"lattice_angstrom": [[11.424, 0.0, 0.0], [-5.712, 9.894, 0.0], [0.0, 0.0, 26.532]], "sites_fractional": [["W", 0.0735, 0.6249, 0.0536], ["Se", 0.7376, 0.2923, 0.9905], ["Se", 0.7375, 0.2913, 0.1164], ["W", 0.2397, 0.9577, 0.053], ["Se", 0.909, 0.6259, 0.9914], ["Se", 0.9061, 0.6251, 0.1166], ["W", 0.072, 0.1244, 0.0532], ["Se", 0.7398, 0.7911, 0.9893], ["Se", 0.7378, 0.7897, 0.1158], ["W", 0.2396, 0.4584, 0.0525], ["Se", 0.9053, 0.1244, 0.9906], ["Se", 0.9026, 0.1227, 0.1159], ["W", 0.4047, 0.7896, 0.0526], ["Se", 0.0714, 0.4577, 0.99], ["Se", 0.0728, 0.458, 0.1158], ["W", 0.4032, 0.287, 0.052], ["Se", 0.0722, 0.958, 0.9901], ["Se", 0.0725, 0.9578, 0.1161], ["W", 0.5715, 0.6254, 0.052], ["Se", 0.2377, 0.2898, 0.9892], ["Se", 0.2404, 0.2918, 0.1151], ["W", 0.7381, 0.9561, 0.0528], ["Se", 0.4048, 0.6242, 0.9887], ["Se", 0.406, 0.624, 0.1154], ["W", 0.5701, 0.1249, 0.053], ["Se", 0.2383, 0.7905, 0.9896], ["Se", 0.24, 0.7911, 0.1164], ["W", 0.7394, 0.4586, 0.0534], ["Se", 0.4041, 0.1226, 0.9885], ["Se", 0.4046, 0.1237, 0.1163], ["W", 0.9054, 0.7913, 0.0534], ["Se", 0.5702, 0.4555, 0.9899], ["Se", 0.5689, 0.4559, 0.114], ["W", 0.9042, 0.2913, 0.0532], ["Se", 0.5719, 0.958, 0.9902], ["Se", 0.5712, 0.9576, 0.1154], ["Mg", 0.7614, 0.5529, 0.4995], ["O", 0.4932, 0.3734, 0.7128], ["Mg", 0.3531, 0.1921, 0.7344], ["O", 0.0166, 0.5854, 0.2455], ["N", 0.3969, 0.963, 0.4158], ["O", 0.5668, 0.5142, 0.5085], ["O", 0.6205, 0.7739, 0.8192], ["Mg", 0.3622, 0.0751, 0.5564], ["O", 0.7233, 0.1222, 0.4687], ["Mg", 0.5128, 0.6538, 0.4907], ["Mg", 0.0386, 0.618, 0.6446], ["Mg", 0.3969, 0.7783, 0.5424], ["O", 0.3673, 0.325, 0.2874], ["Mg", 0.832, 0.2952, 0.657], ["O", 0.7858, 0.3992, 0.5123], ["O", 0.093, 0.7036, 0.4662], ["O", 0.5225, 0.9717, 0.668], ["Mg", 0.3288, 0.5409, 0.4198], ["O", 0.1825, 0.0782, 0.3434], ["O", 0.6997, 0.8941, 0.6338], ["O", 0.7619, 0.5485, 0.8892], ["O", 0.2583, 0.1962, 0.5286], ["O", 0.5414, 0.4889, 0.8211], ["Mg", 0.6025, 0.3801, 0.8639], ["Mg", 0.8138, 0.6421, 0.6055], ["Mg", 0.1537, 0.5182, 0.7165], ["O", 0.1294, 0.4363, 0.3062], ["O", 0.7019, 0.2439, 0.3806], ["Mg", 0.9571, 0.3182, 0.3404], ["Mg", 0.5627, 0.4724, 0.2841], ["O", 0.271, 0.1938, 0.7982], ["Mg", 0.1088, 0.941, 0.644], ["Mg", 0.075, 0.7588, 0.5425], ["Mg", 0.9888, 0.6024, 0.4042], ["Mg", 0.686, 0.4081, 0.3729], ["Mg", 0.9591, 0.7876, 0.458], ["Mg", 0.0252, 0.0508, 0.394], ["O", 0.687, 0.5784, 0.2241], ["O", 0.6258, 0.9329, 0.3521], ["Mg", 0.8734, 0.4468, 0.8803], ["Mg", 0.4024, 0.728, 0.2362], ["O", 0.3385, 0.7161, 0.8133], ["O", 0.1728, 0.943, 0.5723], ["N", 0.8832, 0.7383, 0.5316], ["N", 0.8286, 0.6222, 0.7739], ["Mg", 0.5658, 0.4878, 0.4349], ["N", 0.7801, 0.1873, 0.5892], ["Mg", 0.2292, 0.7757, 0.8479], ["O", 0.0768, 0.2891, 0.2188], ["Mg", 0.2812, 0.2038, 0.6197], ["Mg", 0.2881, 0.2037, 0.4554], ["Mg", 0.7964, 0.939, 0.7954], ["N", 0.9906, 0.1129, 0.7866], ["Mg", 0.9832, 0.0399, 0.7151], ["O", 0.084, 0.9323, 0.7334], ["Mg", 0.158, 0.5236, 0.8257], ["Mg", 0.1065, 0.2949, 0.6597], ["O", 0.0693, 0.1001, 0.6449], ["O", 0.8892, 0.1623, 0.6875], ["O", 0.4631, 0.9751, 0.5446], ["O", 0.4698, 0.6638, 0.7148], ["Mg", 0.25, 0.3933, 0.2644], ["O", 0.9832, 0.4276, 0.4051], ["O", 0.8537, 0.2634, 0.8912], ["Mg", 0.9136, 0.7649, 0.7213], ["O", 0.8845, 0.9029, 0.3571], ["Mg", 0.1025, 0.4846, 0.2337], ["Mg", 0.6089, 0.9949, 0.5985], ["N", 0.0316, 0.3466, 0.5099], ["O", 0.3086, 0.7849, 0.2809], ["O", 0.2692, 0.4413, 0.8282], ["O", 0.1702, 0.961, 0.2525], ["Mg", 0.3145, 0.285, 0.3604], ["Mg", 0.0836, 0.016, 0.5258], ["N", 0.3247, 0.6443, 0.4845], ["Mg", 0.8793, 0.0665, 0.618], ["Mg", 0.484, 0.4278, 0.5741], ["O", 0.1244, 0.7421, 0.3579], ["Mg", 0.6374, 0.4476, 0.7659], ["O", 0.5947, 0.8035, 0.226], ["O", 0.9093, 0.7409, 0.2866], ["Mg", 0.3614, 0.0876, 0.8353], ["Mg", 0.7118, 0.6664, 0.8281], ["Mg", 0.8959, 0.2109, 0.7631], ["O", 0.6013, 0.8057, 0.5356], ["Mg", 0.7909, 0.8499, 0.5391], ["N", 0.4718, 0.3055, 0.4031], ["Mg", 0.4341, 0.906, 0.3382], ["Mg", 0.5256, 0.8794, 0.8126], ["O", 0.0182, 0.4164, 0.7682], ["Mg", 0.8035, 0.708, 0.3532], ["O", 0.4954, 0.0052, 0.8631], ["Mg", 0.3622, 0.3446, 0.8465], ["Mg", 0.7273, 0.0867, 0.3985], ["Mg", 0.6695, 0.2209, 0.3027], ["Mg", 0.6978, 0.158, 0.846], ["Mg", 0.1133, 0.765, 0.2792], ["Mg", 0.4075, 0.4765, 0.6815], ["Mg", 0.4904, 0.1246, 0.6599], ["Mg", 0.9015, 0.1397, 0.2343], ["O", 0.8076, 0.8701, 0.7245], ["N", 0.2828, 0.3901, 0.6078], ["N", 0.4915, 0.2507, 0.5982], ["Mg", 0.7385, 0.7637, 0.255], ["Mg", 0.3975, 0.7748, 0.6784], ["Mg", 0.8405, 0.5606, 0.2577], ["O", 0.2974, 0.0707, 0.6713], ["Mg", 0.6109, 0.1723, 0.758], ["N", 0.6168, 0.5827, 0.6315], ["Mg", 0.6731, 0.2876, 0.5694], ["Mg", 0.8104, 0.3238, 0.4506], ["N", 0.7091, 0.3302, 0.8156], ["Mg", 0.206, 0.6277, 0.328], ["O", 0.8929, 0.8449, 0.845], ["Mg", 0.1782, 0.3119, 0.541], ["N", 0.0431, 0.6007, 0.8514], ["Mg", 0.5275, 0.0131, 0.4759], ["O", 0.3545, 0.6876, 0.3727], ["Mg", 0.125, 0.5561, 0.4983], ["Mg", 0.4928, 0.148, 0.3856], ["O", 0.2053, 0.7157, 0.6976], ["O", 0.9697, 0.7466, 0.6507], ["O", 0.5265, 0.625, 0.42], ["O", 0.4121, 0.0669, 0.763], ["Mg", 0.5498, 0.7339, 0.3618], ["O", 0.8221, 0.1903, 0.2879], ["O", 0.2288, 0.3341, 0.4165], ["O", 0.3883, 0.7076, 0.6094], ["O", 0.0984, 0.6086, 0.5697], ["O", 0.6967, 0.4103, 0.2988], ["Mg", 0.2907, 0.7619, 0.4316], ["Mg", 0.4418, 0.6101, 0.7965], ["Mg", 0.8569, 0.1589, 0.5236], ["Mg", 0.1667, 0.2906, 0.7808], ["N", 0.7972, 0.5855, 0.4153], ["O", 0.8737, 0.971, 0.2578], ["O", 0.2252, 0.3884, 0.7164], ["O", 0.1778, 0.9097, 0.8348], ["Mg", 0.8076, 0.0051, 0.3233], ["Mg", 0.6966, 0.9956, 0.7018], ["Mg", 0.9295, 0.4111, 0.5651], ["O", 0.6664, 0.2669, 0.6936], ["O", 0.6286, 0.6535, 0.3156], ["N", 0.1045, 0.9911, 0.4494], ["O", 0.2937, 0.5447, 0.2209], ["Mg", 0.9823, 0.7346, 0.8306], ["Mg", 0.0964, 0.0163, 0.8032], ["O", 0.9249, 0.0379, 0.546], ["O", 0.9273, 0.1584, 0.3837], ["Mg", 0.8953, 0.4864, 0.7841], ["Mg", 0.6266, 0.403, 0.6567], ["Mg", 0.0505, 0.309, 0.4351], ["Mg", 0.3224, 0.1192, 0.2887], ["O", 0.0535, 0.4437, 0.6502], ["O", 0.4732, 0.0963, 0.3115], ["Mg", 0.0085, 0.9398, 0.2963], ["Mg", 0.2494, 0.9126, 0.7277], ["Mg", 0.6569, 0.7275, 0.69], ["O", 0.8189, 0.4627, 0.6178], ["Mg", 0.5632, 0.7163, 0.6021], ["Mg", 0.2214, 0.5365, 0.6025], ["O", 0.4282, 0.242, 0.8846], ["N", 0.6923, 0.0522, 0.7796], ["Mg", 0.2024, 0.9357, 0.3964], ["H", 0.6521, 0.5526, 0.1905], ["H", 0.1574, 0.9545, 0.2165], ["H", 0.6446, 0.8962, 0.2152], ["H", 0.1155, 0.2892, 0.1865], ["H", 0.9031, 0.8843, 0.878], ["H", 0.7637, 0.5926, 0.9202], ["H", 0.4851, 0.9915, 0.8991], ["H", 0.9276, 0.2458, 0.8932]]}, "definitions": "The barrier for holes is the channel's valence edge less the insulator's, and that for electrons is the insulator's conduction edge less the channel's. By our own rule, the glass's valence edge passes over one filled level for every 20 anions, which in oxides usually puts it 0.2 to 0.7 eV under the highest, and with nitrogen can put it further. Its conduction edge passes over up to as many empty levels that are spread over fewer than ten atoms.", "run_times": ["r²SCAN and HSE06 on the channel in our DFT code, 2 runs (3 to 12 atoms): 24 to 45 s each on 16 vCPUs (AMD EPYC, Intel Xeon).", "melt, quench and vibrations of the glass with PET-MAD, 6 runs (136 atoms): 2,658 to 3,147 s each on 4 vCPUs (AMD EPYC).", "r²SCAN relaxation of the glass in our DFT code, 6 runs (136 atoms): 67 to 724 s each on 16 vCPUs (AMD EPYC, Intel Xeon).", "levels of the glass in our DFT code, once with HSE06 and twice with dielectric-dependent PBE0, 6 runs (136 atoms): 313 to 885 s each on 16 vCPUs (AMD EPYC, Intel Xeon).", "melt and quench of the film with PET-MAD, 16 runs (172 atoms): 2,345 to 2,972 s each on 4 vCPUs (AMD EPYC).", "relaxation of the sheet on the film with PET-MAD and D3, 16 runs (208 atoms): 515 to 872 s each on 4 vCPUs (AMD EPYC).", "r²SCAN+rVV10 relaxation of the stack in our DFT code, 16 runs (208 atoms): 94 to 367 s each on 16 vCPUs (AMD EPYC, Intel Xeon)."]}